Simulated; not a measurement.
{"formula": "TlIn5Se8", "space_group": "C2/m", "property": "Bader charges", "method": {"name": "r²SCAN+rVV10, with Bader's analysis of the density", "program": "our DFT code", "known_error": "In our tests on over 100 crystals, our DFT code's and VASP's mean charges of an element differed by 0.01 e in the median, and by about 0.3 e at most, in perchlorates, where our DFT code's match a calculation with all the electrons."}, "notes": ["Sites are numbered by element in the order of the structure's list, and are given only where an element's atoms differ by 0.05 e or more.", "A Bader charge is not an oxidation state: in a salt it's usually smaller, and in an alloy it also counts how the atoms share the space.", "Our own script averages the atoms' charges, and gives any maximum of the density on a bond between two like atoms of a non-metal or metalloid to those atoms.", "The values leave out spin–orbit coupling.", "The remaining notes are on the crystal's structure and ground state.", "The gap in r²SCAN+rVV10 is typically 20 to 30% too narrow, by our tests."], "values": {"mean_charges_e": {"Tl": 0.65, "In": 1.2, "Se": -0.83}, "charges_of_unlike_sites_e": {"In1": 1.24, "In2": 1.16, "In3": 1.23, "Se1": -0.82, "Se2": -0.81, "Se3": -0.84, "Se4": -0.86}, "mean_basin_volumes_Å3": {"Tl": 33.0, "In": 17.8, "Se": 31.8}}, "structure": {"cell": {"a": 19.804, "b": 4.015, "c": 9.675, "beta": 102}, "sites": [["Tl", "2a", 0, 0, 0], ["In", "2d", 0, 0.5, 0.5], ["In", "4i", 0.1394, 0, 0.394], ["In", "4i", 0.218, 0, 0.8395], ["Se", "4i", 0.0871, 0, 0.6214], ["Se", "4i", 0.2604, 0, 0.345], ["Se", "4i", 0.3389, 0, 0.0282], ["Se", "4i", 0.4371, 0, 0.7306]], "relaxed_in": "r²SCAN+rVV10", "starting_structure": "a calculated one from the Materials Project"}, "ground_state": {"method": "r²SCAN+rVV10", "program": "our DFT code", "energy_above_hull_meV_per_atom": 1, "magnetic_order": "none"}, "run_times": {"this_property": ["Our DFT code, r²SCAN+rVV10 single point with Bader charges (14 atoms, 108 k-points): 23 s on 16 vCPUs (Intel Xeon)."]}}